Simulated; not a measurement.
{"property": "adsorption energy", "adsorbate": "Hf(NMe2)4", "adsorbate_name": "tetrakis(dimethylamido)hafnium", "adsorbate_formula": "C8H24HfN4", "surface": "bare CoSi₂(111), ending in a Si–Co–Si trilayer", "series": ["Adsorption of compounds of Hf on bare CoSi₂(111), ending in a Si–Co–Si trilayer, changing the ligands", "Adsorption of the compounds M(NMe2)4 on bare CoSi₂(111), ending in a Si–Co–Si trilayer, changing the central atom M", "Adsorption of Hf(NMe2)4 on bare silicides and aluminides, changing the compound"], "definition": "The energy of the slab with one adsorbate, less those of the relaxed clean slab and the free adsorbate, so that a negative one means binding. It has no zero-point, thermal or spin–orbit term.", "method": "Plane-wave PAW DFT, with a dipole correction and Gaussian smearing of 0.2 eV, extrapolated to none. r²SCAN+rVV10 relaxed the slabs at a cutoff of 570 eV with a shifted 3×3 mesh. rev-vdW-DF2 and vdW-DF2 each relaxed the lowest structure and its references again, with no search of its own (so a looser form may be lower in it) and with the slab scaled to its own lattice, at 510 eV (570 for vdW-DF2). The free adsorbate is in a box, at Γ with 0.01 eV of smearing, relaxed from a conformer that the learned potential OrbMol chose. The DFT code's cutoffs are the middle of a smooth edge, and its single points have its search for lower electronic states. The slab's runs have no spin.", "slab": "The slab was cut from the bulk crystal, with 3 Si–Co–Si trilayers. The lowest is held at the bulk's places. Its cell has 54 Si and 27 Co, and one adsorbate on one side, which is 0.91 per nm².", "search": "The learned potential PET-MAD with D3 and another learned potential proposed poses from 240 starts and 48 further moves. DFT took a few steps in 7 trials, and went on to relax 1. The search was for the whole molecule, and didn't look for its reactions, whose products may lie much lower. Starts were put in contact, so a barrier may lie between the gas and a structure here.", "known_errors": "This sort of face wasn't checked against measurements. On others r²SCAN+rVV10 mostly bound small adsorbates too strongly, with mean errors of 23% for atoms, radicals and CO on bare metals, 31% for other molecules there and 41% on bare conducting compounds. Against the RPA on its own structures, on Cu, Ru, Mo and TiN, r²SCAN+rVV10 bound molecules more strongly by 0.42 eV on average (44%, in 38 cases), and atoms and radicals by 0.45 eV (12%, in 17). rev-vdW-DF2 did so by 21% and 13%. In 70 random cases, two searches that were at least as thorough as this one differed by over 0.05 eV in five (by up to 1.2 eV, or about 50%), and in a sixth only one of them found a minimum with the molecule whole. So a lower structure is missed in a few per cent or more. In 25 cases, 1.3 to 2 times the area moved the energy by 0.02 eV on average (1%), and 0.19 at most. On ten metallic faces two more held layers moved CO's and O's energies by 0.06 eV on average (2%), and by 0.13 at most.", "adsorption_energy_eV": {"r²SCAN+rVV10": -3.88, "rev-vdW-DF2": -3.28, "vdW-DF2": -1.29}, "agreement": "The 3 functionals agree on the sign. They span 2.59 eV, or 67% of r²SCAN+rVV10's value.", "log10_of_the_desorption_rate_per_s": {"about": "Only an estimate, which takes the binding energy for the barrier. Its prefactor of 1e16 per second is assumed, and could be off by two or three powers of ten. Each 0.1 eV of error in the energy is about another, and r²SCAN+rVV10 mostly binds too strongly, so the true rate is probably higher, and may lie outside the range. A reaction may come first.", "150 °C": {"r²SCAN+rVV10": -30, "range_over_the_functionals": [-30, 1]}, "300 °C": {"r²SCAN+rVV10": -18, "range_over_the_functionals": [-18, 5]}}, "in_r²SCAN+rVV10": {"geometry": {"about": "A bond here is a distance within 0.4 Å of the sum of two covalent radii, or 0.3 Å with H.", "binding": "3 of its N are each bonded to 1 Si of the surface; its Hf is bonded to 3 Co of the surface.", "bonds_to_the_surface": {"adsorbate N (which had bonds to 2 C and 1 Hf) to surface Si": {"ang": [1.87, 1.87, 1.88], "bond_index_ICOBI": [0.61, 0.61, 0.6]}, "adsorbate Hf (which had bonds to 4 N) to surface Co": {"ang": [3.2, 3.26, 3.26], "bond_index_ICOBI": [0.19, 0.17, 0.17]}}, "height_of_its_lowest_Hf_over_the_outermost_Si_ang": 1.87, "its_most_changed_bonds_free_and_adsorbed_ang": {"Hf–N": [[2.034, 2.291], [2.034, 2.283], [2.034, 2.283], [2.035, 2.077]], "C–N": [[1.445, 1.479], [1.445, 1.477], [1.449, 1.479], [1.445, 1.475]], "C–H": [[1.101, 1.089], [1.1, 1.089], [1.101, 1.09], [1.101, 1.09]]}, "largest_move_in_the_slab_but_for_H_ang": {"Si": 0.14}, "shortest_distance_to_its_periodic_images_ang": 3.22}, "parts_of_the_energy_eV": {"straining_the_slab": 0.25, "straining_the_adsorbate": 3.15, "between_its_periodic_images_without_the_slab": -0.04, "joining_the_two_in_those_shapes": -7.24}, "rVV10's_term_within_the_whole_eV": -1.25, "bader_charges_e": {"net_on_the_adsorbate's_atoms": -0.68, "at_its_closest_bonds_before_and_after": {"adsorbate N (which had bonds to 2 C and 1 Hf)": [-1.27, -1.48], "surface Si": [0.41, 0.88], "adsorbate Hf (which had bonds to 4 N)": [2.4, 2.22], "surface Co": [-1.02, -1.07]}}, "dipole_of_the_free_adsorbate_debye": 0.01, "work_function_clean_and_covered_eV": [5.33, 3.32], "d_band_centre_of_the_clean_site_from_the_fermi_level_eV": {"Co": -1.28}, "structure": {"about": "In Å, from the slab's nearest atom, with z along the outward normal.", "cell_ang": [[11.259, 0.0, 0.0], [-5.629, 9.75, 0.0], [0.0, 0.0, 32.0]], "adsorbate": ["Hf 0.03 2.24 1.76", "C -1.89 4.75 2.43", "N -1.95 3.38 1.87", "C -3.10 2.65 2.43", "H -1.26 5.38 1.81", "H -2.90 5.18 2.43", "H -1.50 4.75 3.45", "H -3.98 3.30 2.43", "H -2.91 2.31 3.45", "H -3.33 1.79 1.81", "C 1.76 4.71 2.54", "N 1.99 3.41 1.87", "C 3.24 2.85 2.43", "H 2.61 5.38 2.36", "H 0.87 5.20 2.13", "H 1.63 4.55 3.61", "H 3.43 1.86 2.03", "H 3.18 2.81 3.52", "H 4.08 3.50 2.15", "C -0.84 2.75 4.92", "N -0.01 2.27 3.84", "C 1.13 1.61 4.46", "H -1.73 3.26 4.57", "H -0.29 3.45 5.57", "H -1.17 1.92 5.57", "H 1.83 1.21 3.74", "H 1.69 2.31 5.11", "H 0.80 0.78 5.11", "C -1.24 -0.49 2.54", "N 0.00 -0.04 1.87", "C 1.11 -0.84 2.43", "H -2.10 0.03 2.13", "H -1.39 -1.56 2.36", "H -1.17 -0.29 3.61", "H 2.06 -0.50 2.03", "H 1.11 -0.77 3.52", "H 0.97 -1.89 2.15"], "nearest_atoms_of_the_slab": ["Si 0.00 0.00 0.00", "Si 1.96 3.39 0.00", "Si -1.91 3.36 -0.01", "Si -3.74 0.07 -0.13", "Si 0.02 6.59 -0.13", "Si 3.77 0.08 -0.10", "Si 1.89 -3.18 -0.21", "Si 5.65 3.34 -0.21", "Co -1.81 1.19 -0.71", "Co 0.02 4.36 -0.71", "Si 3.78 6.58 -0.18", "Co 3.79 4.42 -0.84", "Co 0.02 -2.10 -0.84", "Co 1.84 1.20 -0.67", "Si 0.02 2.25 -1.53", "Si -1.82 5.49 -1.51", "Si -3.71 2.23 -1.51", "Co -3.74 4.42 -0.84", "Co -5.61 1.17 -0.74", "Co -1.86 7.67 -0.74", "Si 3.74 2.23 -1.50", "Si 1.90 -0.97 -1.50", "Si -1.86 -0.98 -1.51", "Si 1.88 5.49 -1.51"]}}, "as_the_other_functionals_relaxed_it": {"rev-vdW-DF2": {"lattice_longer_by_percent": 0.8, "bond_from_its_N_to_Si_ang": 1.89}, "vdW-DF2": {"lattice_longer_by_percent": 3.1, "bond_from_its_N_to_Si_ang": 1.92}}, "orbital_levels_from_the_vacuum_eV": {"about": "An empty level within 1.2 eV of the vacuum is left out.", "r²SCAN+rVV10": {"free_adsorbate": {"highest_filled": -4.74}}}, "runs_below": "They are those on the slab with its adsorbate, and any that ran out of memory. The references' had like inputs, and are left out with their warnings. The first steps were stopped after six on purpose, which the DFT code can call a failure.", "run_times": ["run in the DFT code that needed more memory, 3 runs: 73 to 586 s each on 8 vCPUs (AMD EPYC, Intel Xeon).", "relaxations with a learned potential, and not DFT (118 atoms): 52 s on one shared H100.", "search for poses with the learned potential PET-MAD-S 1.6.0 and D3 (118 atoms): 1,797 s on 16 vCPUs (Intel Xeon).", "r²SCAN+rVV10 first steps from several poses in the DFT code, 2 runs (118 atoms): 2,278 to 2,314 s each on 8 vCPUs (Intel Xeon).", "r²SCAN+rVV10 relaxation (118 atoms): 158 s on 8 vCPUs (AMD EPYC).", "r²SCAN+rVV10 single point (118 atoms): 1,052 s on 16 vCPUs (Intel Xeon).", "rev-vdW-DF2 relaxation (118 atoms): 446 s on 8 vCPUs (AMD EPYC).", "rev-vdW-DF2 single point (118 atoms): 111 s on 8 vCPUs (AMD EPYC).", "vdW-DF2 relaxation (118 atoms): 382 s on 16 vCPUs (AMD EPYC).", "vdW-DF2 single point (118 atoms): 107 s on 8 vCPUs (AMD EPYC)."]}